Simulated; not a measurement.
{"formula": "MgTa2O6", "space_group": "Pbcn", "property": "point defect", "of": {"defect": "interstitial O"}, "method": {"name": "r²SCAN supercell at one k-point, searched from several starting structures in PBEsol, corrected for its size, and set against HSE06's band edges", "program": "VASP 6.6.1, with our DFT code for the band edges and the permittivity, and pydefect 0.10.1 for the correction"}, "notes": ["Charges from +4 to −2 were calculated, in a supercell of 144 atoms whose images lie 11.4 Å apart. There, at one mean-value k-point, away from Γ, VASP relaxed 23 defect structures with PBEsol, and then, with r²SCAN, the best at each charge that the defect held. A relaxation stops, often at its first step in the second functional, once it is predicted to gain under 4 meV more in the first or 8 meV in the second, and that gain is counted. One that runs out of steps may have up to 50 meV left. The size correction (after Kumagai and Oba) uses a static permittivity of 12 to 24 by axis.", "The remaining notes are on the crystal's structure and ground state.", "In a wide-gap oxide of Ti, V, Nb, Ta, Mo or W, the gap in r²SCAN is typically 0 to 15% below the measured edge of absorption, by our tests."], "caution": "Some of these results are doubtful; see the notes after them.", "structure": {"cell": {"a": 14.19, "b": 5.713, "c": 5.038}, "sites": [["Mg", "4c", 0, 0.1606, 0.25], ["Ta", "8d", 0.1598, 0.3215, 0.7424], ["O", "8d", 0.0793, 0.1155, 0.5902], ["O", "8d", 0.0962, 0.3952, 0.0712], ["O", "8d", 0.2442, 0.3745, 0.4176]], "relaxed_in": "r²SCAN", "starting_structure": "a guess, made by putting other elements into another crystal's structure, and relaxing or resizing it with learned potentials"}, "values": {"host_band_gap_eV": 5.76, "stable_charges": null, "transition_levels": [{"charges": "+3/+2", "above_valence_band_eV": null, "below_conduction_band_eV": null}, {"charges": "+2/+1", "above_valence_band_eV": null, "below_conduction_band_eV": null}, {"charges": "+1/0", "above_valence_band_eV": 1.55, "below_conduction_band_eV": 4.21}, {"charges": "0/-2", "above_valence_band_eV": 3.04, "below_conduction_band_eV": 2.72}], "formation_energy_with_fermi_level_at_valence_band_top_eV": {"+4": 0.44, "+3": -0.1, "+2": null, "+1": 1.36, "0": 2.91, "-1": 6.79, "-2": 8.98}, "formation_energy_with_fermi_level_in_mid_gap_eV": 2.91, "growth_for_these_energies": {"favours_the_defect": "most", "chemical_potentials_from_elements_at_0_K_eV": {"O": -1.1}, "in_equilibrium_with": ["O₂ gas at 1000 K and 1 bar"]}, "opposite_growth": {"chemical_potentials_from_elements_at_0_K_eV": {"O": -4.44}, "in_equilibrium_with": ["elemental Ta", "solid Mg₄Ta₂O₉ from the Materials Project"], "adds_to_formation_energy_eV": 3.34}, "unpaired_electrons": {"+3": 1, "+2": 0, "+1": 1, "0": 0, "-2": 0}, "capture_of_a_carrier": {"charge_before": 1, "captures": "electron", "zero_phonon_line_eV": 4.21, "relaxation_energy_eV": 1.29, "mean_phonon_energy_meV": 73, "huang_rhys_factor": 17.6, "classical_barrier_to_nonradiative_capture_eV": 1.65, "emission_peak_if_radiative_eV": 2.92, "emission_width_at_300_K_eV": 0.77}}, "ground_state": {"method": "r²SCAN", "program": "our DFT code", "energy_above_hull_meV_per_atom": 0, "magnetic_order": "none"}, "notes_on_the_results": {"notes": ["Aligned by the mean electrostatic potential, HSE06's valence-band top lies 0.75 eV below r²SCAN's, and its conduction-band bottom 0.36 eV above r²SCAN's, whose gap is 4.66 eV with the supercell's settings. These values leave out spin–orbit coupling, which narrows the ground state's gap by 0.03 eV. Unless it is said below, a deep level stays put while those edges move, so its depth changes by that edge's shift.", "The level (0/−2) takes more than one electron at once (negative U), and there the charge −1 lies 0.84 eV higher.", "At a charge of −2, it has 2 Ta at 2.02 Å, 1 Mg at 2.22 Å and 4 O at 2.31 to 2.45 Å, and 2 O atoms have moved 0.8 Å away from it. At a charge of 0, it has 1 O at 1.49 Å, and one O atom has moved 0.7 Å away from it. At a charge of +1, with one unpaired electron and 76% of the atoms' spin on two O, it has 1 O at 1.36 Å, and one O atom has moved 0.8 Å away from it. At a charge of +3, with one unpaired electron and 51% of the atoms' spin on two O, it has 2 O at 1.42 Å.", "At a charge of +4 it or the atoms near it can rearrange, but the best such structure that was found misses being stable by 0.54 eV where it comes nearest: it has 2 O at 1.39 Å, and one O atom has moved 0.8 Å towards it.", "From its element at 0 K, whatever else that would form, it costs 1.10 eV less.", "At a charge of +1 the defect can capture an electron from the conduction-band bottom, which frees 4.21 eV. The atoms then move, by 3.2 amu^½ Å in mass-weighted distance, and give 1.29 eV to phonons, so the emission peaks at 2.92 eV. Of that relaxation, 0.28 eV is the correction for the cell's size, mostly for the ions' polarisation beyond it. The motion and its forces are only those within the cell. By the forces that set off that motion, the phonons' mean energy is 73 meV, and so the Huang–Rhys factor is 18. That makes the band 0.72 eV wide at half its height in the cold, and 0.77 eV at 300 K. The two states' parabolas cross 1.6 eV up, which is the classical barrier to capture without light. Any error in HSE06's gap passes into these energies. Stiff modes rule the phonons' mean energy, so the Huang–Rhys factor is a lower bound. The electron is taken from its band's edge, though by this method it first traps itself in this crystal, by 0.62 eV, which would lower the zero-phonon line by as much. In our tests in GaN, this method's emission peaks were 0.15 to 0.9 eV too low.", "The closed shell at a charge of +2 came out unstable beside a stable open one, from whose structure it wasn't started. So a lower form or spin of it may have been missed, and its energy and levels aren't settled.", "These numbers aren't settled, and are only for information. The charges that came out stable are +3, +1, 0 and −2. With the Fermi level at the valence-band top, the formation energy came out at 0.73 eV at a charge of +2. Counted from the valence-band top, the runs put the level (+3/+1) at 0.73 eV.", "O₂ is taken as no richer than at 1000 K and 1 bar, and all else is at 0 K. With the Fermi level less than 0.03 eV above the valence-band top, or less than 1.27 eV below the conduction-band bottom, its energy is below zero, so it would form until it had pushed the Fermi level back.", "Its structure at a charge of +2 isn't described here, and may differ by bonds that are broken or made. Each charge's spin was chosen at a k-point that splits degenerate levels, and in PBEsol unless another came close there, so a higher one may be the true one. Only its likeliest places were calculated, so a lower one may have been missed. Only the nearest neighbours are listed, so longer bonds may be left out. In such a compound of Ta, HSE06's gap may be too wide as well as too narrow, and the levels' depths err with it. The edges' error also passes into the formation energies of charged states, and of those with a shallow or localised carrier."], "on_the_method": {"known_error": "This sort of defect wasn't checked systematically, but donors' levels deeper than 0.1 eV were 0.4 eV from measured ones on average, and anion vacancies' 0.6 eV; formation energies were 0.5 eV off for Schottky and Frenkel pairs, nearly all in halides, and a like calculation of neutral oxygen vacancies was 0.8 eV off."}}, "run_times": {"this_property": ["Our DFT code, r²SCAN single point (36 atoms, 24 k-points): 12 s on 4 vCPUs (Intel Xeon).", "Our DFT code, HSE06 single point with band energies (36 atoms, 18 k-points, bands at 2 k-points): 74 s on 16 vCPUs (AMD EPYC).", "Our DFT code, r²SCAN single point with band energies (36 atoms, 50 k-points, bands at 4 k-points): 5 s on 16 vCPUs (AMD EPYC).", "Our DFT code, r²SCAN DFPT Γ-point phonons, permittivity and Born charges with their ground state (36 atoms, 24 k-points, further k-points of its own for the field's response): 77 s on 16 vCPUs (AMD EPYC).", "pydefect, finite-size charge corrections, 25 runs: 1 to 2 s each on 4 vCPUs (AMD EPYC), summing to 39 s.", "Its runs, timed or not, include those on the perfect crystal, and any on an element, but not those behind its hull of competing phases."]}}